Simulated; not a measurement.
{"formula": "Mn3Fe2Sn(PO4)6", "space_group": "P1", "property": "band gap and magnetic moments under pressure", "method": {"name": "r²SCAN+U (U = 1.7 eV on Mn and 2.5 eV on Fe), from cells of slightly less and more volume with the shape and atoms relaxed, at 0 K", "program": "dft", "known_error": "In our tests of r²SCAN on nine mostly stiff crystals without moments, the gap's dE/d ln V was on average 1.0 eV from the measured one and its dE/dP 7 meV per GPa, though a soft crystal's error per GPa can be many times that, and those tests say nothing of a magnet's slopes."}, "notes": ["The slopes leave out spin–orbit coupling, which can change them.", "The remaining notes are on the crystal's structure and ground state.", "In our tests on oxides, the gap in r²SCAN with a U missed measured ones by 0.5 eV on average, and was about as often too wide as too narrow.", "r²SCAN+U can choose the wrong magnetic order, or give one to a crystal that really has none.", "With a U, an order of the d orbitals can distort a crystal far more than it really does."], "caution": "Some of these results are doubtful; see the notes after them.", "values": {"gap_slope_with_pressure_meV_per_GPa": null, "gap_slope_with_log_volume_eV": null, "least_direct_gap_slope_with_log_volume_eV": null, "log_moment_slope_with_log_volume": 0.19, "hydrostatic_bulk_modulus_GPa": 135}, "structure": {"cell": {"a": 8.415, "b": 8.421, "c": 8.567, "alpha": 118.83, "beta": 91.11, "gamma": 119.28}, "sites": [["Mn", "1a", 0, 0, 0], ["Mn", "1a", 0.2066, 0.5685, 0.7865], ["Mn", "1a", 0.4878, 0.9919, 0.5016], ["Fe", "1a", 0.3553, 0.2852, 0.6463], ["Fe", "1a", 0.8517, 0.2703, 0.1368], ["Sn", "1a", 0.708, 0.5683, 0.2863], ["P", "1a", 0.1024, 0.779, 0.5989], ["P", "1a", 0.3007, 0.4837, 0.0912], ["P", "1a", 0.3891, 0.065, 0.1806], ["P", "1a", 0.5964, 0.7832, 0.6908], ["P", "1a", 0.8154, 0.5042, 0.8973], ["P", "1a", 0.8917, 0.0899, 0.4058], ["O", "1a", 0.0303, 0.8888, 0.742], ["O", "1a", 0.0938, 0.2675, 0.5678], ["O", "1a", 0.1045, 0.2952, 0.0673], ["O", "1a", 0.1674, 0.6575, 0.639], ["O", "1a", 0.2423, 0.1096, 0.1489], ["O", "1a", 0.2662, 0.959, 0.5805], ["O", "1a", 0.2836, 0.4568, 0.897], ["O", "1a", 0.3394, 0.6947, 0.2505], ["O", "1a", 0.346, 0.845, 0.0178], ["O", "1a", 0.4041, 0.0932, 0.3733], ["O", "1a", 0.4316, 0.6047, 0.7117], ["O", "1a", 0.4618, 0.451, 0.1122], ["O", "1a", 0.54, 0.9124, 0.6589], ["O", "1a", 0.5915, 0.2435, 0.1983], ["O", "1a", 0.6173, 0.3444, 0.743], ["O", "1a", 0.6423, 0.6481, 0.526], ["O", "1a", 0.7324, 0.1038, 0.474], ["O", "1a", 0.7629, 0.9519, 0.8809], ["O", "1a", 0.8007, 0.4548, 0.0533], ["O", "1a", 0.8674, 0.8738, 0.3465], ["O", "1a", 0.8712, 0.7364, 0.9847], ["O", "1a", 0.9038, 0.1278, 0.2485], ["O", "1a", 0.9424, 0.5938, 0.3997], ["O", "1a", 0.9697, 0.4713, 0.8256]], "relaxed_in": "r²SCAN+U (U = 1.7 eV on Mn and 2.5 eV on Fe)", "starting_structure": "a calculated one from the Alexandria database"}, "ground_state": {"method": "r²SCAN+U", "program": "dft", "energy_above_hull_meV_per_atom": 70, "band_gap_eV": 0.63, "band_gap_with_spin_orbit_eV": 0.64, "magnetic_order": "ferrimagnetic", "kind_of_order_is_decided_in_this_method": false}, "notes_on_the_results": {"notes": ["With 2% less and more volume (steps of 0.02 in ln V), and the shape and atoms relaxed, in the same magnetic order, the pressure changes by +2.82 and −2.56 GPa, which is a bulk modulus of 135 GPa. Each 1% of volume changes a by 0.32%, b by 0.34% and c by 0.28%, and the angles too.", "The r²SCAN+U gap changes by +43 meV when squeezed and by −34 meV when stretched. Those make no single slope. The squeezed side alone gives a dE/d ln V of −2.16 eV and the stretched side −1.69, and neither counts as a result.", "The least direct gap changes by +43 meV when squeezed and by −34 meV when stretched. Those make no single slope. The squeezed side alone gives a dE/d ln V of −2.16 eV and the stretched side −1.69, and neither counts as a result.", "The integral of the spin density's size, which is 0.54 μB per atom, changes by −0.36% when squeezed and by +0.41% when stretched, so d ln m/d ln V is 0.19. The net moment doesn't change.", "The remaining notes are on the crystal's structure and ground state.", "The crystal's relaxation began in space group R3 with 36 atoms in the primitive cell, and didn't keep that symmetry.", "The magnetic order is undecided, since the lowest states are too close to rank with confidence."]}, "run_times": {"this_property": ["r²SCAN+U relaxation in a fixed cell, 11 runs (36 atoms, 5×5×5 k-mesh, spin-polarised): from 12 min (5 steps) to 20 min (9 steps) on 16 vCPUs (Intel Xeon), summing to 3.1 h.", "r²SCAN+U single point with band energies, 3 runs (36 atoms, 5×5×5 k-mesh, bands at 51 k-points, spin-polarised): 3.4 to 4.1 min each on 16 vCPUs (Intel Xeon), summing to 11 min.", "Together these used 52 vCPU-hours."]}}